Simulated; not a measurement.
{"formula": "RhCu2", "space_group": "P-3m1", "property": "surface energy and work function", "of": {"face": "(0 1 -1 1)", "termination": "RhCu2, with RhCu2 at 2.13 Å beneath it as cut"}, "method": {"name": "r²SCAN on a slab", "program": "dft", "known_error": "In our r²SCAN tests on four faces of Fe and Ni, work functions were 0.25 to 1.0 eV too low, and Fe's mean surface energy matched measurement; other magnets' are untested."}, "notes": ["The slab was started in the crystal's magnetic order, and no other was tried at the face.", "The surface stress is rough: in our test on one face of a metal, it went from 0.8 to 1.9 N/m with the mesh and the thickness.", "The cut breaks 28.6 Cu–Cu (2.51 to 2.62 Å), 11.4 Rh–Cu (2.62 Å) and 11.4 Rh–Rh (2.62 Å) bonds per nm², for the two new faces together.", "The slab is bare and stoichiometric. A learned potential (PET-OMat) chose its cut and starting positions, from which r²SCAN relaxed it. A reconstruction may have been missed, and no other thickness was tried."], "caution": "The crystal's structure or ground state is in some doubt; see the notes after the results.", "structure": {"cell": {"a": 2.617, "c": 6.279}, "sites": [["Rh", "1a", 0, 0, 0], ["Cu", "2d", "1/3", "2/3", 0.3408]], "relaxed_in": "r²SCAN", "starting_structure": "a calculated one from the Alexandria database", "slab": {"atoms": 30, "thickness_A": 10.7, "surface_cell": {"a": 2.62, "b": 13.35, "gamma": 90.0}}}, "values": {"surface_energy_J_per_m2": 1.74, "work_function_eV": 4.92, "tensile_surface_stress_averaged_over_directions_N_per_m": 2.2, "outer_atoms_move_out_from_slab_middle_A": {"Cu": -0.09, "Rh": 0.03}}, "ground_state": {"method": "r²SCAN", "program": "dft", "energy_above_hull_meV_per_atom": 34, "magnetic_order": "antiferromagnetic", "kind_of_order_is_decided_in_this_method": false}, "notes_on_the_results": {"notes": ["The remaining notes are on the crystal's structure and ground state.", "The magnetic order is undecided, since the lowest states are too close to rank with confidence. DFT often gives a metal weak moments that the real one lacks, so this one's may not be real."]}, "run_times": {"this_property": ["The learned potential PET-OMat, first guess at the structure, which DFT may not use (6 atoms): 11 s on 4 vCPUs (AMD EPYC).", "The learned potential PET-OMat, screening and relaxations of candidate slabs, 3 runs (at most 96 atoms): from 17 s (1 face) to 2.4 min (13 faces) on 16 vCPUs (AMD EPYC), summing to 3.5 min.", "r²SCAN relaxation in a fixed cell, 4 runs (spin-polarised, cell with vacuum, 4 steps): from 6 s (6 atoms, 196 k-points) to 76 s (30 atoms, 42 k-points) on 16 vCPUs, summing to 3.2 min.", "r²SCAN single point (6 atoms, 441 k-points, spin-polarised, cell with vacuum): 44 s on 4 vCPUs (Intel Xeon).", "r²SCAN single point, 6 runs (spin-polarised): from 11 s (6 atoms, 2,646 k-points) to 1.7 min (6 atoms, 3,045 k-points) on 16 vCPUs, summing to 5.9 min.", "Together these used 3.4 vCPU-hours.", "These runs were for 4 cuts of its faces together."]}}